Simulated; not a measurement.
{"title": "The residual resistivity of Al3Hf (D022) with vacancies on sites of Hf, 6.2 for each 100 of all its sites, which is 25% of its Hf sites", "composition, at.%": {"Hf": 20.0, "Al": 80.0}, "the perfect crystal": "Al3Hf (D022), I4/mmm (139)", "series": ["The residual resistivity of Al3Hf (D022) with vacancies on sites of Hf", "The residual resistivity of Al3Hf (D022) with defects, about 6 for each 100 of all the crystal's sites", "The residual resistivity of aluminides with vacancies on sites of the other element, about 6 for each 100 of all the crystal's sites"], "method": "The Kubo–Greenwood formula, summed by our own script on the levels and velocities of plane-wave PAW DFT in VASP 6.6.1, in r²SCAN, PBEsol and LDA, all on structures that PBEsol relaxed at 400 eV on 2×2×2 k-points. Each method has one self-consistent run on each cell, on 8 other inequivalent k-points, at 400 eV, with a Gaussian smearing of 0.1 eV and the PBE PAW datasets Al and Hf_pv. The runs have no spin, and no moments were tried. A periodic cell conducts perfectly by itself, so each one's conductivity, as a mean over directions, was summed with an added scattering rate η of 0.1 to 0.5 eV (a Lorentzian's half width), and fitted to 1/(ρ + aη) + cη. The result is the cells' mean ρ, and the extrapolation is our own. The atoms are at rest, so it leaves out phonons, as well as grain boundaries, surfaces, spin–orbit coupling and localisation beyond the cell.", "structures found by": "Three supercells of different shapes each had 48 Hf and 144 Al sites. In each, 12 random Hf atoms were taken out. Each cell was shaken and relaxed on the learned potential PET-MAD, and PBEsol then relaxed its atoms and its cell. The disorder is frozen in, and wasn't annealed. We didn't calculate whether the crystal would hold so much, or would hold it in this form, so a real film may instead have other defects, clusters or a second phase.", "our tests": "We compared about 680 of our results with about 3 defects for each 100 sites, in PBEsol, with the dilute limit by another method and program, which they needn't match exactly. In hosts with ample carriers, about 530 defects with no spin gave a median of 0.99 times that limit, with four fifths between 0.78 and 1.22 times, and all between 0.3 and 2.5. Another 70 weak scatterers, whose limit is under 5 µΩ·cm, gave 0.8 to 2.3 times, and 34 that were run with spin 0.2 to 1.9. In semimetals and other hosts with few carriers, 46 gave 0.1 to 3.3 times. That leaves out the cases that we call unresolved and ten whose guests lay in another place, and no larger amount was compared. The functionals share these errors, so their spread is no bound on them.", "lab check": "This method narrowly passed its lab check on crystals. r²SCAN (or PBEsol, for three with moments) was off by a factor of 1.32 on average, where our limit for passing is 1.35, against the measured residual resistivities of 21 crystals with 2 to 26% of vacancies or solutes. It gave 0.6 to 1.3 times the measured value, but 3.5 times for one nitride whose perfect crystal is unstable. It put in the right order all ten pairs that differ only in amount, and whose measured values differ by over 20%. None had interstitials or exchanged atoms, and none was of NiAl, TiN, Ru, Mo, Rh or Ir.", "results": {"r²SCAN": {"the residual resistivity, in µΩ·cm": 120, "the same from each cell alone, µΩ·cm": [140, 100, 119], "the same from η of 0.2 to 0.6 eV, µΩ·cm": 123, "the same for the perfect crystal, which should give zero, µΩ·cm": 1.1, "states at the Fermi level, per eV and atom": 0.35, "the perfect crystal's states there": 0.27}, "PBEsol": {"the residual resistivity, in µΩ·cm": 121, "the same from each cell alone, µΩ·cm": [140, 101, 121], "the same from η of 0.2 to 0.6 eV, µΩ·cm": 125, "the same for the perfect crystal, which should give zero, µΩ·cm": 1.4, "states at the Fermi level, per eV and atom": 0.38, "the perfect crystal's states there": 0.3}, "LDA": {"the residual resistivity, in µΩ·cm": 123, "the same from each cell alone, µΩ·cm": [142, 102, 124], "the same from η of 0.2 to 0.6 eV, µΩ·cm": 126, "the same for the perfect crystal, which should give zero, µΩ·cm": 1.4, "states at the Fermi level, per eV and atom": 0.38, "the perfect crystal's states there": 0.31}}, "the methods' range, as % of their mean": 2, "the resistivity over the number of defects for each 100 of all the sites, µΩ·cm": {"r²SCAN": 19, "PBEsol": 19, "LDA": 20}, "each element's rough share of the states at the Fermi level within the atoms' spheres, in r²SCAN, %": {"Hf": 66, "Al": 34}, "the relaxed cells, in PBEsol": {"density, g/cm³": 5.39, "the perfect crystal's density, g/cm³": 6.36, "swelling over the perfect crystal with as many sites, % by volume (unsure by 0.5 points or more)": -2.4, "the largest principal strain of any cell against the perfect crystal, at equal volumes, % (unsure by up to 2 points)": 0.7, "rms move of the atoms from their sites, Å": 0.11, "shortest and typical distance from an atom of the first element to the nearest of the second, Å": {"Hf–Hf": [3.74, 3.85], "Hf–Al": [2.72, 2.76], "Al–Al": [2.67, 2.73]}}, "the first cell": {"vectors, Å": [[-7.806, 7.806, -8.704], [3.912, 11.696, 8.685], [11.699, 3.913, -8.688]], "atoms, Å": [["Al", 4.04, 11.56, -13.04], ["Al", -5.86, 7.82, -6.54], ["Al", 11.69, 5.86, -6.53], ["Al", -1.93, 9.77, -8.66], ["Al", 0.01, 9.76, -10.85], ["Al", -1.93, 11.72, -10.86], ["Al", -3.87, 7.81, -4.36], ["Al", -1.95, 7.77, -6.5], ["Al", -3.94, 9.77, -6.5], ["Al", 9.74, 9.78, -8.72], ["Al", -0.03, 5.84, -2.19], ["Al", -1.96, 7.78, -2.19], ["Al", -0.02, 7.81, -4.35], ["Al", 1.95, 7.85, -6.51], ["Al", 0.02, 9.77, -6.48], ["Al", 1.93, 9.79, -8.67], ["Al", 3.84, 9.76, -10.86], ["Al", 1.92, 11.73, -10.86], ["Al", 3.9, 15.62, -13.02], ["Al", 1.94, 3.9, 2.17], ["Al", 11.69, 9.77, -6.51], ["Al", 2.13, 6.02, -0.03], ["Al", 3.93, 5.82, -2.18], ["Al", 1.94, 7.85, -2.15], ["Al", 3.73, 7.67, -4.32], ["Al", 5.84, 7.82, -6.51], ["Al", 3.91, 9.79, -6.51], ["Al", 5.85, 9.79, -8.76], ["Al", 7.82, 9.76, -10.88], ["Al", 5.85, 11.75, -10.87], ["Al", -3.67, 11.68, -4.35], ["Al", -1.95, 11.71, -6.55], ["Al", -3.88, 13.62, -6.45], ["Al", 5.7, 6.03, 0.07], ["Al", -0.02, 13.67, -10.85], ["Al", 5.88, 7.81, -2.19], ["Al", 7.79, 7.81, -4.34], ["Al", 9.75, 7.82, -6.52], ["Al", 7.8, 9.76, -6.52], ["Al", 2.1, 13.84, -8.64], ["Al", 3.89, 13.61, -10.9], ["Al", 9.71, 7.82, -2.17], ["Al", -1.81, 9.9, -0.06], ["Al", -0.01, 9.74, -2.21], ["Al", -1.92, 11.7, -2.16], ["Al", -0.15, 11.8, -4.3], ["Al", 1.94, 11.7, -6.49], ["Al", 0.0, 13.66, -6.49], ["Al", 11.85, 11.85, -4.32], ["Al", 1.96, 7.8, 2.21], ["Al", -0.03, 9.75, 2.13], ["Al", 1.97, 9.76, 0.04], ["Al", 3.92, 9.82, -2.18], ["Al", 1.97, 11.71, -2.19], ["Al", 3.78, 11.85, -4.34], ["Al", 5.85, 11.72, -6.54], ["Al", 3.93, 13.65, -6.52], ["Al", 5.72, 13.82, -8.74], ["Al", 7.79, 13.68, -10.91], ["Al", 5.91, 15.63, -10.91], ["Al", 5.57, 17.55, -8.74], ["Al", -3.9, 13.66, -2.25], ["Al", 5.9, 19.5, -10.94], ["Al", 3.99, 7.93, 4.3], ["Al", -1.97, 15.6, -6.49], ["Al", 3.9, 9.75, 2.18], ["Al", 5.7, 9.59, 0.04], ["Al", 7.78, 9.75, -2.17], ["Al", 5.87, 11.7, -2.19], ["Al", 7.78, 11.7, -4.37], ["Al", 9.76, 11.71, -6.53], ["Al", 7.8, 13.64, -6.56], ["Al", -0.07, 15.51, -4.36], ["Al", 1.93, 15.64, -6.5], ["Al", 0.02, 17.56, -6.48], ["Al", 2.23, 17.56, -8.67], ["Al", 11.71, 9.79, -2.25], ["Al", 9.7, 11.69, -2.18], ["Al", -1.8, 13.5, -0.05], ["Al", 0.0, 13.63, -2.21], ["Al", -1.94, 15.59, -2.22], ["Al", 11.89, 15.47, -4.4], ["Al", 1.98, 11.71, 2.19], ["Al", 0.01, 13.69, 2.18], ["Al", 1.79, 13.49, -0.05], ["Al", 3.97, 13.66, -2.17], ["Al", 1.96, 15.63, -2.21], ["Al", 3.75, 15.47, -4.39], ["Al", 5.9, 15.63, -6.54], ["Al", 3.9, 17.55, -6.46], ["Al", 5.71, 21.26, -8.76], ["Al", 3.91, 9.74, 6.47], ["Al", 13.67, 15.62, -2.23], ["Al", 4.07, 11.68, 4.33], ["Al", 5.85, 11.69, 2.13], ["Al", 3.87, 13.67, 2.19], ["Al", 5.88, 13.63, 0.01], ["Al", 7.8, 13.66, -2.16], ["Al", 5.86, 15.61, -2.18], ["Al", 7.81, 15.62, -4.36], ["Al", 9.71, 15.61, -6.53], ["Al", 7.81, 17.56, -6.54], ["Al", -1.95, 17.53, -0.03], ["Al", 0.03, 17.57, -2.22], ["Al", -1.93, 19.51, -2.15], ["Al", 7.54, 11.71, 4.33], ["Al", 9.72, 11.69, 2.19], ["Al", 7.85, 13.65, 2.18], ["Al", 9.88, 13.48, 0.0], ["Al", 11.69, 13.67, -2.2], ["Al", 9.76, 15.6, -2.17], ["Al", 3.89, 19.51, -4.39], ["Al", 5.89, 19.47, -6.55], ["Al", 11.72, 13.68, 2.17], ["Al", 7.66, 7.95, -13.05], ["Al", 1.96, 15.6, 2.13], ["Al", -3.88, 5.84, -6.53], ["Al", 1.96, 17.54, 0.0], ["Al", 3.92, 17.55, -2.18], ["Al", 1.98, 19.5, -2.17], ["Al", 9.76, 5.87, -8.71], ["Al", -0.02, 1.97, -2.21], ["Al", -1.97, 3.9, -2.17], ["Al", 0.3, 3.91, -4.36], ["Al", 5.86, 15.59, 2.09], ["Al", -0.03, 5.83, -6.51], ["Al", 1.95, 5.84, -8.66], ["Al", 7.8, 17.55, -2.18], ["Al", 1.94, 7.81, -10.87], ["Al", 7.97, 19.63, -4.36], ["Al", 9.76, 19.45, -6.58], ["Al", 7.75, 21.44, -6.59], ["Al", 1.93, 1.95, -0.01], ["Al", -3.86, 9.75, -10.88], ["Al", 1.96, 3.92, -2.09], ["Al", 3.63, 3.88, -4.32], ["Al", 5.85, 3.9, -6.51], ["Al", 3.93, 5.85, -6.5], ["Al", 5.85, 5.84, -8.68], ["Al", 11.71, 17.55, -2.2], ["Al", 5.85, 7.76, -10.86], ["Al", 7.79, 3.9, -4.35], ["Al", 1.96, 11.72, -15.23], ["Al", 7.8, 5.86, -6.51], ["Hf", 3.88, 11.63, 8.62], ["Hf", 9.73, 13.64, 4.34], ["Hf", -3.91, 7.81, -8.67], ["Hf", -1.92, 5.79, -4.35], ["Hf", 0.01, 7.8, -8.65], ["Hf", 1.93, 9.75, -13.08], ["Hf", 0.03, 3.95, -0.01], ["Hf", 3.9, 7.81, -8.69], ["Hf", -3.9, 11.7, -8.7], ["Hf", 5.82, 5.84, -4.32], ["Hf", 7.78, 7.82, -8.7], ["Hf", 1.98, 13.64, -13.03], ["Hf", -0.01, 11.8, -8.62], ["Hf", 0.0, 7.79, -0.01], ["Hf", 1.95, 9.79, -4.3], ["Hf", 3.89, 11.72, -8.7], ["Hf", 5.83, 13.69, -13.05], ["Hf", -5.83, 13.64, -4.37], ["Hf", 5.79, 9.74, -4.35], ["Hf", 7.8, 11.78, -8.75], ["Hf", 0.02, 15.65, -8.64], ["Hf", 9.78, 9.78, -4.32], ["Hf", 3.93, 11.73, 0.03], ["Hf", 5.86, 13.68, -4.37], ["Hf", 7.79, 15.65, -8.74], ["Hf", 7.79, 11.62, 0.02], ["Hf", 9.75, 13.66, -4.36], ["Hf", -0.01, 15.61, -0.07], ["Hf", 1.94, 17.59, -4.37], ["Hf", 1.97, 13.71, 4.32], ["Hf", 3.88, 15.55, -0.03], ["Hf", 5.84, 17.56, -4.37], ["Hf", 7.83, 19.44, -8.76], ["Hf", 7.82, 15.57, 0.04], ["Hf", 9.81, 17.5, -4.38], ["Hf", 11.73, 15.59, -0.03]]}, "run_times": ["relaxations with the learned potential PET-MAD, and not DFT, 4 runs (180 to 192 atoms): 16 to 53 s each on 4 vCPUs (AMD EPYC, Intel Xeon).", "PBEsol relaxation, in VASP, 4 runs (180 to 192 atoms): 427 to 1,340 s each on 32 vCPUs (AMD EPYC, Intel Xeon).", "r²SCAN single point with optical matrix elements, in VASP, 6 runs (180 to 192 atoms): 1,116 to 1,908 s each on 32 vCPUs (AMD EPYC, Intel Xeon).", "PBEsol single point with optical matrix elements, in VASP, 6 runs (180 to 192 atoms): 679 to 1,180 s each on 32 vCPUs (AMD EPYC, Intel Xeon).", "LDA single point with optical matrix elements, in VASP, 6 runs (180 to 192 atoms): 717 to 1,166 s each on 32 vCPUs (AMD EPYC, Intel Xeon)."]}